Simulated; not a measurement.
{"formula": "BaNdGaO4", "space_group": "P2_12_12_1", "property": "point defect", "of": {"defect": "K on Ba's site"}, "method": {"name": "HSE06 supercell at one k-point, with the atoms held where r²SCAN left them after a search in PBEsol, and corrected for its size", "program": "VASP 6.6.1, with our DFT code for the band gap and the permittivities, and pydefect 0.10.1 for the correction", "known_error": "Only two deep acceptors' levels were checked, which were 0.06 and 0.13 eV deeper than measured; it binds localised holes less deeply than our study in r²SCAN, by up to 2 eV in the widest gaps."}, "notes": ["Charges from +1 to −1 were calculated, in a supercell of 112 atoms whose images lie 12.2 Å apart. There, at one mean-value k-point, away from Γ, VASP relaxed ten defect structures with PBEsol, and then, with r²SCAN, the best at each charge that the defect held. A relaxation stops, often at its first step in the second functional, once it is predicted to gain under 4 meV more in the first or 8 meV in the second, and that gain is counted. One that runs out of steps may have up to 50 meV left. The size correction (after Kumagai and Oba) uses a static permittivity of 17.2 to 19.2 by axis.", "This K has no valence electron left to give once the defect's charge is −1, so at +1 the further holes are on the host's atoms. Only the nearest neighbours are listed, so longer bonds may be left out.", "The remaining notes are on the crystal's structure and ground state.", "Nd is calculated as trivalent, with its 4f electrons held in the core, so their moment and levels are left out. Its PAW file is pslibrary's, regenerated with an added f projector that was set by agreement with VASP.", "The gap in r²SCAN is usually too narrow, but the 4f levels that are left out, above all Pr's and Tb's, can really lie inside a wide gap, and make the real one narrower still."], "caution": "Some of these results are doubtful; see the notes after them.", "structure": {"cell": {"a": 5.861, "b": 7.113, "c": 9.942}, "sites": [["Ba", "4a", 0.0058, 0.0797, 0.4211], ["Nd", "4a", 0.0136, 0.2476, 0.7996], ["Ga", "4a", 0.0134, 0.5347, 0.4172], ["O", "4a", 0.0009, 0.9017, 0.9227], ["O", "4a", 0.1648, 0.7504, 0.4707], ["O", "4a", 0.2436, 0.4469, 0.3036], ["O", "4a", 0.2445, 0.9859, 0.183]], "relaxed_in": "r²SCAN", "starting_structure": "a measured one from the Crystallography Open Database"}, "values": {"host_band_gap_eV": 5.47, "stable_charges": null, "transition_levels": [{"charges": "+1/-1", "above_valence_band_eV": null, "below_conduction_band_eV": null}]}, "ground_state": {"method": "r²SCAN", "program": "our DFT code", "energy_above_hull_meV_per_atom": 0, "magnetic_order_without_4f_moments": "none"}, "notes_on_the_results": {"notes": ["VASP then ran HSE06 on three of the defect's structures and on the perfect cell, with the atoms held. Those are the states that were stable in r²SCAN or might become so, and the hybrid hasn't tested any other charge. The valence-band top is the perfect cell's highest level, moved by r²SCAN's step from its k-point to the true top, and the gap of 5.5 eV is HSE06's by our DFT code. The 4f electrons of Nd are held in the core, so any band edge, level or trapping that they would bring is left out.", "As the Fermi level rises through the gap, the defect's charge seems to go from +1 to −1. (+1/−1) isn't settled: at a charge of 0, the study in r²SCAN, with self-interaction taken out, traps its hole, and the hybrid binds it less than that study does, and by under 0.6 eV if at all, on a structure from that study. Whatever that state's energy, the charges +1 and −1 cross 0.71 eV above the valence-band top and 4.76 eV below the conduction-band bottom, so the acceptor level is at least that deep. The charge of +1 may not be stable at all, since the state at a charge of 0 may lie lower.", "Counting from the valence-band top, the study from r²SCAN's energies, in the same gap, has (+1/0) unsettled at 0.34 eV; (0/−1) at 0.91 eV. That study's energy at a charge of 0 isn't plain r²SCAN's, whose self-interaction tends to spread a carrier. The trapped hole's energy is taken from its orbital, as calculated in the same structure without that carrier.", "At a charge of −1, it has 9 O at 2.65 to 3.21 Å and 1 Ga at 3.19 Å, where Ba had 9 O at 2.57 to 3.18 Å and 1 Ga at 3.24 Å. At a charge of +1, it has 11 O at 2.73 to 3.33 Å and 3 Ga at 3.18 to 3.31 Å, where Ba had 11 O at 2.57 to 3.40 Å and 3 Ga at 3.24 to 3.40 Å, and one O atom has moved 1.0 Å off its site, and two O have formed a bond of 1.56 Å.", "At a charge of +1, HSE06 leaves a force of 1.3 eV/Å, net of any in the perfect cell, on an atom, so that state might gain up to some tenths of an eV by relaxing. With self-interaction taken out, the study in r²SCAN traps a hole 0.91 eV from the valence-band top, at a charge of 0. Methods can differ by half an eV or more on such a carrier, even on one structure.", "These further numbers aren't settled. A state at a charge of 0 isn't counted, since a carrier is bound less than in r²SCAN with its self-interaction taken out. If it is counted, then by HSE06's own states, at +1, 0 and −1, the metastable (0/−1) lies 0.57 eV above the valence-band top.", "HSE06 often makes so wide a gap too narrow, by a few tenths of an eV or, in the widest, by over 2 eV, so levels may lie further from one edge or both than is given, and one just inside the true gap may be missed."]}, "run_times": {"this_property": ["Our DFT code, r²SCAN single point (28 atoms, 24 k-points): 18 s on 4 vCPUs (AMD EPYC).", "Our DFT code, HSE06 single point with band energies (28 atoms, 18 k-points, bands at 2 k-points): 4.8 min on 16 vCPUs (Intel Xeon).", "Our DFT code, r²SCAN single point with band energies (28 atoms, 60 k-points, bands at 4 k-points): 39 s on 4 vCPUs (AMD EPYC).", "Our DFT code, r²SCAN DFPT Γ-point phonons, permittivity and Born charges with their ground state (28 atoms, 24 k-points, 96-point k-mesh for the field's response in a reduced basis): 17 min on 16 vCPUs (AMD EPYC).", "pydefect, finite-size charge corrections, 22 runs: 2 to 5 s each on 4 vCPUs, summing to 70 s.", "Its runs, timed or not, include those on the perfect crystal, and the semilocal search for the defect's structures."]}}